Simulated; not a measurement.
{"series": "A surface atom desorbs with its end groups (the earlier steps: 1 × HCl on one cation; what leaves with it: Cl)", "what_changes": "the surface and its site", "about": "These values are gathered from the members' own records, and the series may have further members that aren't given here. A pair of members is compared in the methods that have both. The methods disagree on it if two put it in opposite orders, each by more than any stated margin, and it's otherwise too close to tell if one is within that margin. Signs are counted likewise. A percentage is null where the mean size is within the margin. Agreement between methods doesn't show that they're right.", "quantities": [{"quantity": "the largest rise on the whole way from the reactants to the products, any desorption included, in eV", "methods_and_checks": ["Plane-wave PAW DFT on slabs in VASP 6.6.1, with no zero-point terms. A learned potential proposed the structures, r²SCAN+rVV10 converged them, and any other method is a single point on those. This sort of step hasn't been checked against measurements. Where 17 saddles from the same search were set against experiments, mostly for small molecules on silicon and metals, r²SCAN+rVV10's energy from the gas was off by 0.38 eV on average (70% of their mean size), and too low in 16. These checks, and any counts of repeated searches, are from calculations in our DFT code, another code. The quickest 26 of 28 steps that were searched afresh in both codes had the same sort of outcome, though in one a search found only a part of the path. Their r²SCAN+rVV10 barriers and other energies differed by a mean 0.018 eV (under 2%), and by at most 0.05 eV but for two reaction energies (0.13 and 0.28 eV), whose searches probably found different products. The other 2 weren't compared. RPBE has no dispersion term, so can put a state that dispersion binds, as it does a large adsorbed molecule, far too high. The methods' agreement is therefore also counted without it."], "members": [{"member": "bare GaAs(110); Ga", "note": "Its own record lists a doubt.", "r²SCAN+rVV10": 2.89, "HSE06-D3(BJ)": 3.05, "rev-vdW-DF2": 2.27, "RPBE": 2.13}, {"member": "bare GaN(10-10); Ga", "note": "Its own record lists a doubt.", "r²SCAN+rVV10": 6.64, "HSE06-D3(BJ)": 7.21, "rev-vdW-DF2": 5.93, "RPBE": 4.91}, {"member": "bare In₀.₅Ga₀.₅As(110); In", "note": "Its own record lists a doubt.", "r²SCAN+rVV10": 2.54, "HSE06-D3(BJ)": 2.8, "rev-vdW-DF2": 1.87, "RPBE": 1.86}], "agreement": {"margin": 0.03, "all methods but RPBE": {"on_each_member's_sign": {"agree": 3, "disagree": 0}, "on_each_pair's_order": {"agree": 3, "disagree": 0}}, "all methods": {"on_each_member's_sign": {"agree": 3, "disagree": 0}, "on_each_pair's_order": {"agree": 3, "disagree": 0}}, "HSE06-D3(BJ) against r²SCAN+rVV10": {"on_each_member's_sign": {"agree": 3, "disagree": 0}, "on_each_pair's_order": {"agree": 3, "disagree": 0}, "mean_difference": 0.33, "mean_absolute_difference_as_percent_of_the_mean_size": 8.2, "mean_absolute_difference_in_changes_between_members_as_percent_of_their_mean_size": 10.0}, "rev-vdW-DF2 against r²SCAN+rVV10": {"on_each_member's_sign": {"agree": 3, "disagree": 0}, "on_each_pair's_order": {"agree": 3, "disagree": 0}, "mean_difference": -0.667, "mean_absolute_difference_as_percent_of_the_mean_size": 16.6, "mean_absolute_difference_in_changes_between_members_as_percent_of_their_mean_size": 2.2}, "RPBE against r²SCAN+rVV10": {"on_each_member's_sign": {"agree": 3, "disagree": 0}, "on_each_pair's_order": {"agree": 3, "disagree": 0}, "mean_difference": -1.06, "mean_absolute_difference_as_percent_of_the_mean_size": 26.3, "mean_absolute_difference_in_changes_between_members_as_percent_of_their_mean_size": 25.6}}}, {"quantity": "the reaction energy, in eV", "methods_and_checks": ["Plane-wave PAW DFT on slabs in VASP 6.6.1, with no zero-point terms. A learned potential proposed the structures, r²SCAN+rVV10 converged them, and any other method is a single point on those. This sort of step hasn't been checked against measurements. Where 17 saddles from the same search were set against experiments, mostly for small molecules on silicon and metals, r²SCAN+rVV10's energy from the gas was off by 0.38 eV on average (70% of their mean size), and too low in 16. These checks, and any counts of repeated searches, are from calculations in our DFT code, another code. The quickest 26 of 28 steps that were searched afresh in both codes had the same sort of outcome, though in one a search found only a part of the path. Their r²SCAN+rVV10 barriers and other energies differed by a mean 0.018 eV (under 2%), and by at most 0.05 eV but for two reaction energies (0.13 and 0.28 eV), whose searches probably found different products. The other 2 weren't compared. RPBE has no dispersion term, so can put a state that dispersion binds, as it does a large adsorbed molecule, far too high. The methods' agreement is therefore also counted without it."], "members": [{"member": "bare GaAs(110); Ga", "note": "Its own record lists a doubt.", "r²SCAN+rVV10": 2.89, "HSE06-D3(BJ)": 3.05, "rev-vdW-DF2": 2.17, "RPBE": 1.47}, {"member": "bare GaN(10-10); Ga", "note": "Its own record lists a doubt.", "r²SCAN+rVV10": 6.64, "HSE06-D3(BJ)": 7.21, "rev-vdW-DF2": 5.93, "RPBE": 4.91}, {"member": "bare In₀.₅Ga₀.₅As(110); In", "note": "Its own record lists a doubt.", "r²SCAN+rVV10": 2.54, "HSE06-D3(BJ)": 2.8, "rev-vdW-DF2": 1.87, "RPBE": 1.1}], "agreement": {"margin": 0.03, "all methods but RPBE": {"on_each_member's_sign": {"agree": 3, "disagree": 0}, "on_each_pair's_order": {"agree": 3, "disagree": 0}}, "all methods": {"on_each_member's_sign": {"agree": 3, "disagree": 0}, "on_each_pair's_order": {"agree": 3, "disagree": 0}}, "HSE06-D3(BJ) against r²SCAN+rVV10": {"on_each_member's_sign": {"agree": 3, "disagree": 0}, "on_each_pair's_order": {"agree": 3, "disagree": 0}, "mean_difference": 0.33, "mean_absolute_difference_as_percent_of_the_mean_size": 8.2, "mean_absolute_difference_in_changes_between_members_as_percent_of_their_mean_size": 10.0}, "rev-vdW-DF2 against r²SCAN+rVV10": {"on_each_member's_sign": {"agree": 3, "disagree": 0}, "on_each_pair's_order": {"agree": 3, "disagree": 0}, "mean_difference": -0.7, "mean_absolute_difference_as_percent_of_the_mean_size": 17.4, "mean_absolute_difference_in_changes_between_members_as_percent_of_their_mean_size": 1.2}, "RPBE against r²SCAN+rVV10": {"on_each_member's_sign": {"agree": 3, "disagree": 0}, "on_each_pair's_order": {"agree": 3, "disagree": 0}, "mean_difference": -1.53, "mean_absolute_difference_as_percent_of_the_mean_size": 38.0, "mean_absolute_difference_in_changes_between_members_as_percent_of_their_mean_size": 7.6}}}]}